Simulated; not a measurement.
{"formula": "Ba5Zn2", "space_group": "C2/c", "property": "orbital make-up of the electronic states", "method": {"name": "r²SCAN, with Löwdin's projections of the states", "program": "our DFT code", "known_error": "In our tests on 61 crystals, our DFT code and VASP agreed within 0.05 eV on a centre and 1 point on a share nine times in ten, but another choice of orbitals often changes a share by 10 to 60% of itself, and typically moves a centre by 0.1 eV, or by 0.3 for an early metal's d and 0.7 for a metal's p."}, "notes": ["Our DFT code projects the states on free atoms' orbitals, made orthogonal by Löwdin's method, and our own script averages over energy, so counts and shares are approximate.", "A shell's centre is the mean energy of the middle 80% of its filled states, over all its element's atoms, and its marks are the means around their 10% and 90% points. Its count includes its share of the bonds, so a formally empty shell has one too.", "In our tests against measurement (in arXiv:1505.05245 and arXiv:2007.11150), r²SCAN put the d states of Zn and Cd 1.6 to 3.2 eV too high.", "Energies are from the Fermi level, and states are counted down to −17 eV. A shell may have gaps between its marks, so its centre is a mean and needn't be a level. Weight in a distant band can pull a mark far out, and the centre too.", "Densities of states are of both spins, and are converged to about 5%, except beside narrow peaks and in dips. Those at the Fermi level are averaged over about 0.1 eV, so beside a steep edge they take in its tail.", "The rest of the states lies in shells that aren't named, such as most elements' outer s, or in no orbital, as between the atoms. Most metals' empty p shells aren't projected on, so their neighbours' counts and shares take in part of that weight.", "The empty d shell of Ba is projected on for the shares, and not for the counts.", "The d shell of Ba is wide enough to take in part of the neighbours' states, so its weight at the Fermi level can be too high.", "These states are calculated without spin–orbit coupling, which would split Ba 5p.", "The remaining notes are on the crystal's structure and ground state.", "r²SCAN can give a metal moments that are too large, or that the real one lacks, and can choose the wrong order."], "values": {"filled_shells": {"Ba 5p": {"electrons_per_atom": 6.0, "centre_eV": -14.55, "lower_mark_eV": -14.8, "upper_mark_eV": -14.3}, "Zn 3d": {"electrons_per_atom": 10.0, "centre_eV": -7.23, "lower_mark_eV": -7.3, "upper_mark_eV": -7.2}}, "states_at_the_fermi_level_per_eV_per_atom": 0.9, "mean_states_per_eV_per_atom_in_ranges_from_the_fermi_level": {"−1.5 to 0 eV": 0.88, "−0.3 to 0 eV": 1.12, "0 to 0.3 eV": 0.98, "0 to 1.5 eV": 1.44}, "shares_at_the_fermi_level_percent": {"Ba 5d": 74, "the rest": 26}, "states_at_the_fermi_level_per_eV_per_atom_of_its_element": {"Ba 5d": 0.93, "Zn 3d": 0.003}}, "structure": {"cell": {"a": 19.823, "b": 8.012, "c": 8.525, "beta": 98.38}, "sites": [["Ba", "4e", 0, 0.0605, 0.25], ["Ba", "8f", 0.0939, 0.3901, 0.9346], ["Ba", "8f", 0.2146, 0.07, 0.3213], ["Zn", "8f", 0.1066, 0.2078, 0.5718]], "relaxed_in": "r²SCAN", "starting_structure": "a calculated one from the Alexandria database"}, "ground_state": {"method": "r²SCAN", "program": "our DFT code", "energy_above_hull_meV_per_atom": 41, "magnetic_order": "antiferromagnetic"}, "notes_on_the_results": {"notes": ["Within 1.5 eV of the Fermi level the density of states, per eV and atom and averaged over about 0.1 eV, is highest (1.77) at +0.90 eV. Within 1.5 eV of the Fermi level it is lowest (0.51) at the lower end of that range."]}, "run_times": {"this_property": ["Our DFT code, r²SCAN single point with density of states, 4 runs (28 atoms, 256-point k-mesh for the density of states, spin-polarised): from 15 min (75 k-points) to 37 min (147 k-points) on 32 vCPUs (AMD EPYC), summing to 1.7 h.", "Our DFT code, r²SCAN single point with density of states, with its SCF unconverged, 2 runs (28 atoms, 147 k-points, 256-point k-mesh for the density of states, spin-polarised): 17 to 22 min each on 16 vCPUs (AMD EPYC).", "Together these used 65 vCPU-hours.", "Of these, the runs added for the analysis of the shells (methods run: r²SCAN) used 34 vCPU-hours.", "Of these, the runs added for the analysis of the Fermi level (methods run: r²SCAN) used 31 vCPU-hours.", "A calculation may also rest on runs that weren't added for it."]}}